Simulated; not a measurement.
{"formula": "SiC", "crystal": "4H-SiC", "space_group": "P6_3mc", "property": "how much a point defect lowers the lattice thermal conductivity", "of": {"defect": "Li between the atoms", "charge": 1, "unpaired_electrons": 0, "masses_amu": {"Li": 6.9}, "1e20_per_cm3_as_percent_of_the_atoms": 0.1}, "series": ["Defects between the atoms in 4H-SiC, at a charge of +1, as scatterers of heat", "Li between the atoms in 4H-SiC, at each charge, as a scatterer of heat", "Li between the atoms in different crystals, at a charge of +1, as a scatterer of heat"], "method": {"programs": "VASP 6.6.1 for the forces, phono3py 4.13 for three-phonon scattering and the Boltzmann equation, FourPhonon 1.3 for four-phonon scattering, and our own scripts for the sum over the three lowest branches, isotope scattering (by Tamura's formula), relaxations, force constants and T-matrix", "steps": ["The defect's spin and starting structure were taken from a separate search of ours in VASP, among several structures. By that search's energies in r²SCAN, set against HSE06's band edges, this is its stable charge for Fermi levels from 0 to 3.09 eV above the valence-band top, in a gap of 3.14 eV.", "It was relaxed in r²SCAN in supercells of 72 and 256 sites, and from r²SCAN's structure in HSE06 and in PBEsol in 72, each at that method's own lattice constants, in a uniform background charge. Since one k-point can distort a defect in the small supercell, r²SCAN relaxed it there with 3 symmetric ones, and the force that one alone then leaves was taken out of the other two methods' relaxations. Its distances and stretching constants are given for the large supercell in r²SCAN, and for the small one in the other two.", "In each of those, force constants were calculated for the guest and its first neighbours, and for any far-moved or spin-bearing atoms and their neighbours, by moves of ±0.02 Å, with symmetry used for equivalent atoms. HSE06 and PBEsol take the change from the small supercell to the large one from r²SCAN. Further out, to about 8 Å, the change in the force constants comes from the defect's strain and the pure crystal's third-order constants.", "Each phonon's rate of scattering is the T-matrix's, which holds to all orders for one defect in an endless crystal (after Mingo and others, 2010). It's averaged over the defect's orientations, multiplied by the concentration, and added to the phonon's other rates. A rate that is given for a frequency is a weighted mean over the phonons within about 12% of it, each scaled to it as the fourth power (or within about 20% and as the square, for the pure crystal's). So near a sharp resonance it can be far from the rate at that very frequency. Mass and bonds interfere, so their separate parts don't add up to the whole. A resonance here is a frequency at which one scattering channel's phase shift rises through an odd multiple of π/2, where that channel scatters as strongly as it can. It may be sharp or very broad, and is counted only if the shift goes on by at least 0.1π before it falls back. The shifts are found with the crystal's spectrum smoothed over about 0.2% of its highest frequency, so a resonance that needs a sharper feature of that spectrum, such as a flat band's edge, isn't counted. In 200 tests on coarser grids of frequencies and wavevectors, 96% gave the same result within 3%. In the others the lowest resonance moved by up to 60%, or was found on only one grid.", "The pure crystal was relaxed in each method, at 0 K and with no thermal expansion. HSE06's was relaxed in r²SCAN with the hybrid's change in the forces and stress added, as found in a supercell of 72 atoms.", "Its harmonic force constants come from moving each atom by ±0.02 Å, in r²SCAN in a supercell of 256 atoms. HSE06's and PBEsol's are those, plus the method's own difference from r²SCAN in 72 atoms. Each supercell has one k-point, away from Γ, and a cutoff of 420 eV. The dipoles' long-range part has VASP's Born charges in PBEsol, and the electronic permittivity in r²SCAN from our DFT code. It's multiplied by 1.02 in HSE06 and 0.92 in PBEsol, as fitted to their distant force constants.", "Its third- and fourth-order constants were fitted to the forces in small, randomly shaken supercells, in r²SCAN and in PBEsol. HSE06 has no fit of its own. It takes r²SCAN's, with the third order multiplied by 1.03, the ratio of the two methods' cubic forces in one shaken supercell.", "The conductivity is the lattice's alone, with three-phonon, four-phonon and natural isotope scattering, and is a mean over directions unless one is named. Relaxation times were summed over a mesh of 3,703 wavevectors, except in the three lowest branches, which our own script summed over 6,000 distinct ones that crowd towards Γ. There the three- and four-phonon rates are interpolated, with the three-phonon ones near Γ calculated on meshes two and four times as fine. For longer waves than were calculated, both are taken to fall as the square of the frequency. What the full solution of the Boltzmann equation adds to the relaxation times' result was taken from a mesh of 1,125 wavevectors, and the tunnelling between branches was added."], "known_error": "This method missed our pass mark against measurements at 300 K. For 11 impurities that give few free carriers, r²SCAN's added thermal resistivity is typically off by a factor of 1.6, either way, where the mark was 1.5. The worst three are off by 2.5 to 3, and the conductivity itself typically by 22%. Of 21 pairs of their samples that differ clearly, 15 are in the right order. A twelfth impurity gave no result. No interstitial is in that check. It's much worse for dopants that give free carriers. For five in Si, 3C-SiC and GaN, the measured added resistivity is typically four times r²SCAN's, and can be far more, probably because the carriers' own scattering is left out. So these values aren't those of a crystal with that many free carriers. The change in the force constants is cut off beyond the nearest atoms, in every method alike. Against r²SCAN's own forces for a frozen sound wave, on ten dopants, that put the bonds' part of the scattering off by about 10% in the middle of the acoustic band, and by a typical factor of 1.5 (2.7 at worst) at the lowest frequencies tested, either way. Against published calculations of 12 defects, r²SCAN's added resistivity is within 40% for nine. For three shallow dopants it's about two to four times smaller than theirs, which we haven't explained."}, "results": {"r²SCAN": {"mean_conductivity_at_300_K_without_free_carriers_W_per_m_K": {"pure": 412, "1e17 per cm³": 412, "1e18 per cm³": 411, "1e19 per cm³": 400, "1e20 per cm³": 337, "1e21 per cm³": 197}, "defects_per_cm3_that_lower_it_by": {"a tenth": 4.3e+19, "half": 8.7e+20}, "with_1e20_defects_per_cm3": {"fall_at_300_K_percent": 18, "added_thermal_resistivity_at_300_K_m_K_per_kW": 0.54, "conductivity_at_300_K_with_part_of_the_scattering_W_per_m_K": {"the change of the bonds alone, as if the guest had no mass": 341}, "other_conductivities_W_per_m_K": {"across c, at 300 K": {"pure": 438, "with_defects": 352}, "along c, at 300 K": {"pure": 360, "with_defects": 309}, "at 200 K": {"pure": 898, "with_defects": 684}, "at 400 K": {"pure": 260, "with_defects": 222}, "at 600 K": {"pure": 150, "with_defects": 134}, "with boundaries that limit free paths to 20 nm, at 300 K": {"pure": 32.1, "with_defects": 28.6}, "with boundaries that limit free paths to 100 nm, at 300 K": {"pure": 93.8, "with_defects": 75.2}, "with boundaries that limit free paths to 1000 nm, at 300 K": {"pure": 233, "with_defects": 179}}, "below_which_half_of_the_heat_is_carried_by_relaxation_times_at_300_K": {"frequency_THz": {"pure": 5.1}, "free_path_nm": {"pure": 700}}, "mean_scattering_rates_of_phonons_at_300_K_per_ns": {"2 THz": {"by_the_defects": 0.037, "by_their_bonds_alone": 0.033, "in_the_pure_crystal": 1.9}, "3 THz": {"by_the_defects": 0.18, "by_their_bonds_alone": 0.16, "in_the_pure_crystal": 6.6}, "4 THz": {"by_the_defects": 0.56, "by_their_bonds_alone": 0.51, "in_the_pure_crystal": 6.6}, "6 THz": {"by_the_defects": 3.0, "by_their_bonds_alone": 2.8, "in_the_pure_crystal": 22}, "8 THz": {"by_the_defects": 17, "by_their_bonds_alone": 15, "in_the_pure_crystal": 30}, "12 THz": {"by_the_defects": 63, "by_their_bonds_alone": 60, "in_the_pure_crystal": 100}}}, "lowest_resonance": "none up to 13 THz, below which over 90% of the pure crystal's heat is carried", "the_guest's_neighbours": [{"to": "4 C", "distance_Å": 1.89, "stretching_constant_eV_per_Å2": 5.1}, {"to": "6 Si", "distance_Å": 2.26, "stretching_constant_eV_per_Å2": 4.9}], "principal_stiffnesses_against_moving_that_atom_alone_eV_per_Å2": {"Li": [14.7, 14.7, 14.7]}}, "HSE06": {"mean_conductivity_at_300_K_without_free_carriers_W_per_m_K": {"pure": 454, "1e17 per cm³": 454, "1e18 per cm³": 452, "1e19 per cm³": 440, "1e20 per cm³": 366, "1e21 per cm³": 209}, "defects_per_cm3_that_lower_it_by": {"a tenth": 4e+19, "half": 7.7e+20}, "with_1e20_defects_per_cm3": {"fall_at_300_K_percent": 19, "added_thermal_resistivity_at_300_K_m_K_per_kW": 0.53, "conductivity_at_300_K_with_part_of_the_scattering_W_per_m_K": {"the change of the bonds alone, as if the guest had no mass": 371}, "other_conductivities_W_per_m_K": {"across c, at 300 K": {"pure": 482, "with_defects": 382}, "along c, at 300 K": {"pure": 396, "with_defects": 335}, "at 200 K": {"pure": 973, "with_defects": 727}, "at 400 K": {"pure": 287, "with_defects": 242}, "at 600 K": {"pure": 165, "with_defects": 147}, "with boundaries that limit free paths to 20 nm, at 300 K": {"pure": 33.0, "with_defects": 29.3}, "with boundaries that limit free paths to 100 nm, at 300 K": {"pure": 98.2, "with_defects": 77.9}, "with boundaries that limit free paths to 1000 nm, at 300 K": {"pure": 251, "with_defects": 190}}, "below_which_half_of_the_heat_is_carried_by_relaxation_times_at_300_K": {"frequency_THz": {"pure": 5.1}, "free_path_nm": {"pure": 820}}, "mean_scattering_rates_of_phonons_at_300_K_per_ns": {"2 THz": {"by_the_defects": 0.037, "by_their_bonds_alone": 0.034, "in_the_pure_crystal": 1.8}, "3 THz": {"by_the_defects": 0.18, "by_their_bonds_alone": 0.17, "in_the_pure_crystal": 6.0}, "4 THz": {"by_the_defects": 0.57, "by_their_bonds_alone": 0.52, "in_the_pure_crystal": 5.9}, "6 THz": {"by_the_defects": 3.1, "by_their_bonds_alone": 2.8, "in_the_pure_crystal": 20}, "8 THz": {"by_the_defects": 17, "by_their_bonds_alone": 16, "in_the_pure_crystal": 30}, "12 THz": {"by_the_defects": 62, "by_their_bonds_alone": 59, "in_the_pure_crystal": 91}}}, "lowest_resonance": "none up to 13 THz, below which over 90% of the pure crystal's heat is carried", "the_guest's_neighbours": [{"to": "4 C", "distance_Å": 1.88, "stretching_constant_eV_per_Å2": 5.2}, {"to": "6 Si", "distance_Å": 2.25, "stretching_constant_eV_per_Å2": 5.0}], "principal_stiffnesses_against_moving_that_atom_alone_eV_per_Å2": {"Li": [14.7, 14.7, 14.8]}}, "PBEsol": {"mean_conductivity_at_300_K_without_free_carriers_W_per_m_K": {"pure": 415, "1e17 per cm³": 414, "1e18 per cm³": 413, "1e19 per cm³": 402, "1e20 per cm³": 335, "1e21 per cm³": 188}, "defects_per_cm3_that_lower_it_by": {"a tenth": 4e+19, "half": 7.5e+20}, "with_1e20_defects_per_cm3": {"fall_at_300_K_percent": 19, "added_thermal_resistivity_at_300_K_m_K_per_kW": 0.58, "conductivity_at_300_K_with_part_of_the_scattering_W_per_m_K": {"the change of the bonds alone, as if the guest had no mass": 338}, "other_conductivities_W_per_m_K": {"across c, at 300 K": {"pure": 440, "with_defects": 348}, "along c, at 300 K": {"pure": 363, "with_defects": 308}, "at 200 K": {"pure": 888, "with_defects": 659}, "at 400 K": {"pure": 262, "with_defects": 221}, "at 600 K": {"pure": 151, "with_defects": 134}, "with boundaries that limit free paths to 20 nm, at 300 K": {"pure": 31.6, "with_defects": 27.9}, "with boundaries that limit free paths to 100 nm, at 300 K": {"pure": 92.0, "with_defects": 72.6}, "with boundaries that limit free paths to 1000 nm, at 300 K": {"pure": 230, "with_defects": 175}}, "below_which_half_of_the_heat_is_carried_by_relaxation_times_at_300_K": {"frequency_THz": {"pure": 4.9}, "free_path_nm": {"pure": 850}}, "mean_scattering_rates_of_phonons_at_300_K_per_ns": {"2 THz": {"by_the_defects": 0.047, "by_their_bonds_alone": 0.043, "in_the_pure_crystal": 2.2}, "3 THz": {"by_the_defects": 0.23, "by_their_bonds_alone": 0.21, "in_the_pure_crystal": 6.0}, "4 THz": {"by_the_defects": 0.71, "by_their_bonds_alone": 0.65, "in_the_pure_crystal": 5.8}, "6 THz": {"by_the_defects": 4.0, "by_their_bonds_alone": 3.6, "in_the_pure_crystal": 23}, "8 THz": {"by_the_defects": 25, "by_their_bonds_alone": 23, "in_the_pure_crystal": 35}, "12 THz": {"by_the_defects": 55, "by_their_bonds_alone": 53, "in_the_pure_crystal": 100}}}, "lowest_resonance": "none up to 12 THz, below which over 90% of the pure crystal's heat is carried", "the_guest's_neighbours": [{"to": "4 C", "distance_Å": 1.89, "stretching_constant_eV_per_Å2": 5.0}, {"to": "6 Si", "distance_Å": 2.26, "stretching_constant_eV_per_Å2": 4.7}], "principal_stiffnesses_against_moving_that_atom_alone_eV_per_Å2": {"Li": [14.1, 14.1, 14.2]}}}, "agreement": "At 300 K, 1e20 of these defects per cm³ lower the mean conductivity by 18% in r²SCAN, 19% in HSE06 and 19% in PBEsol. So the methods agree closely on the added resistivity, whose largest value is 1.10 times the smallest. None of them has a resonance in the range that was searched.", "structure": {"host": {"cell_in_Å": {"r²SCAN": {"a": 3.076, "c": 10.071}, "HSE06": {"a": 3.069, "c": 10.048}, "PBEsol": {"a": 3.079, "c": 10.08}}, "sites_in_r²SCAN": [["Si", "2a", 0.0, 0.0, 0.0], ["Si", "2b", 0.3333, 0.6667, 0.25], ["C", "2a", 0.0, 0.0, 0.1874], ["C", "2b", 0.3333, 0.6667, 0.4381]], "starting_structure": "a calculated one from the Alexandria database"}, "the_guest's_place_in_r²SCAN_as_fractions_of_the_cell": [0.666, 0.333, 0.125], "nearby_atoms_in_r²SCAN_in_Å_from_the_guest_with_x_along_a_and_y_in_the_plane_of_a_and_b": [["Li", 0.0, 0.0, 0.0], ["C", -1.54, -0.89, 0.63], ["C", 0.0, 0.0, -1.89], ["C", 1.54, -0.89, 0.63], ["C", 0.0, 1.78, 0.63], ["Si", -1.6, -0.92, -1.31], ["Si", -1.6, 0.92, 1.31], ["Si", 0.0, -1.84, 1.31], ["Si", 1.6, -0.92, -1.31], ["Si", 1.6, 0.92, 1.31], ["Si", 0.0, 1.84, -1.31]]}, "notes": {"on all the methods": ["These values are for this defect alone, spread at random, with no clusters or precipitates. The higher concentrations may be far more than the crystal can dissolve.", "A charged defect comes with free carriers or with other defects that balance its charge, and their own scattering is left out, as is any heat that carriers conduct. For a shallow dopant, the free carriers can scatter more than the dopant does.", "The charge's pull on the ions is included only within the supercell. In 16 tests in r²SCAN, carrying it on to 11 Å by Coulomb's law typically raised the added resistivity by about 10% (from −4 to +21%), so it's probably a little low here, unless other charges screen that pull. The rates at the lowest frequencies typically rose by half, and at most nearly threefold, while some others fell. In 56 more tests it moved the lowest resonance by over 10% in about a tenth, and at most by a factor of two.", "Spin–orbit coupling is left out.", "In r²SCAN, the added resistivity at 1e20 per cm³ changes by 1.6% without the finest mesh of wavevectors, by relaxation times.", "The pure crystal's own force constants and scattering rates were calculated once beforehand, in 392 core-hours, which the runs below leave out.", "VASP prints its BRMIX warning once in a charged cell's first, rough run, since that starts from neutral atoms' density. That one is harmless."]}, "run_times": ["r²SCAN relaxation in VASP, 2 runs (73 to 257 atoms): 204 to 1,014 s each on 32 vCPUs (AMD EPYC).", "r²SCAN relaxation in VASP (73 atoms): 50 s on 16 vCPUs (AMD EPYC).", "r²SCAN force constants in VASP (73 atoms): 1,059 s on 16 vCPUs (AMD EPYC).", "the change in the force constants, and the supercell's stability, 4 runs: 2 to 3 s each on 4 vCPUs (AMD EPYC).", "r²SCAN force constants in VASP, 5 runs (257 atoms): 1,151 to 3,078 s each on 32 vCPUs (AMD EPYC, Intel Xeon).", "the T-matrix, and the Boltzmann equation in phono3py, 3 runs: 225 to 264 s each on 16 vCPUs (Intel Xeon).", "the scattering's phase shifts, for any resonances, 3 runs: 70 to 89 s each on 16 vCPUs (AMD EPYC, Intel Xeon).", "HSE06 relaxation in VASP (73 atoms): 212 s on 16 vCPUs (AMD EPYC).", "HSE06 force constants in VASP (73 atoms): 2,006 s on 16 vCPUs (AMD EPYC).", "PBEsol relaxation in VASP (73 atoms): 65 s on 16 vCPUs (AMD EPYC).", "PBEsol force constants in VASP (73 atoms): 527 s on 16 vCPUs (AMD EPYC)."]}